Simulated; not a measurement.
{"formula": "AgC12N2H8Cl", "space_group": "C2", "property": "second-order optical susceptibility", "method": {"name": "r²SCAN perturbation theory to third order, for the electrons at low frequency with the ions held, on the structure from r²SCAN+rVV10", "program": "The DFT code, with our own scripts for the figures over directions", "known_error": "In our tests on 17 crystals with gaps over 1.5 eV in r²SCAN, a main entry was typically 15% from the one measured with infrared light and at worst 3 times it, in NaNO₂, and small entries were far rougher."}, "notes": ["The response has local fields but no excitons, and keeps r²SCAN's own gap, which is about 1.6 eV on its k-mesh, though a mesh can miss the band edges.", "d is half of χ⁽²⁾, in Voigt's notation with x along a, y along b and z normal to both. Symmetry, and Kleinman's at low frequency, gives the entries that aren't listed, and all change sign in the inverted crystal.", "A powder's d is Kurtz and Perry's root mean square over orientations, which ignores phase matching. The largest d is a size, without its sign.", "Miller's ratio is the powder's d over the cube of the mean linear susceptibility.", "The groups that contain hydrogen are held in one orientation here. In a real crystal such groups often turn or are disordered, which can average their share of the effect away.", "The remaining notes are on the crystal's structure and ground state.", "r²SCAN+rVV10 puts Cu's and Ag's filled d levels too high, so such a compound's gap is typically 0.6 to 1.1 eV too narrow, and can close."], "structure": {"cell": {"a": 12.136, "b": 10.078, "c": 4.309, "beta": 108.64}, "sites": [["Ag", "2a", 0, 0.0021, 0], ["C", "4c", 0.0444, 0.4481, 0.9359], ["C", "4c", 0.0478, 0.6923, 0.9346], ["C", "4c", 0.093, 0.5696, 0.8697], ["C", "4c", 0.1775, 0.8098, 0.7527], ["C", "4c", 0.1861, 0.5736, 0.7424], ["C", "4c", 0.2284, 0.6941, 0.6807], ["N", "4c", 0.0918, 0.8095, 0.8802], ["H", "4c", 0.0784, 0.355, 0.8783], ["H", "4c", 0.2078, 0.9071, 0.7074], ["H", "4c", 0.1999, 0.1998, 0.4181], ["H", "4c", 0.2235, 0.4812, 0.6939], ["Cl", "2b", 0, 0.1342, 0.5]], "relaxed_in": "r²SCAN+rVV10", "starting_structure": "a measured one from the Crystallography Open Database"}, "values": {"powder_d_pm_per_V": 2.62, "largest_d_with_pump_and_harmonic_polarised_alike_pm_per_V": 4.06, "light_polarised_for_that_d": "along b", "d_pm_per_V": {"d22": 4.06, "d16": -3.5, "d14": 0.76, "d23": -0.56}, "refractive_indices_for_light_polarised": {"at θ = 27° from z and φ = 0° from x": 1.592, "along b": 1.916, "at θ = 63° from z and φ = 180° from x": 2.116}, "miller_ratio_pm_per_V": 0.156}, "ground_state": {"method": "r²SCAN+rVV10", "program": "dft", "energy_above_hull_meV_per_atom": 221, "magnetic_order": "none"}, "notes_on_the_results": {"notes": ["The remaining notes are on the crystal's structure and ground state.", "Its volume ends 6% smaller than in the measured structure from which it began. The calculation leaves out thermal and zero-point expansion."]}, "run_times": {"this_property": ["r²SCAN DFPT Raman tensors and χ⁽²⁾ with their ground state (24 atoms, 54 k-points, further k-points of its own for the field's response): 2.3 min on 16 vCPUs (Intel Xeon)."]}}